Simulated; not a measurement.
{"formula": "MgPd8Te2", "space_group": "P-1", "property": "orbital make-up of the electronic states", "method": {"name": "r²SCAN, with Löwdin's projections of the states", "program": "our DFT code", "known_error": "In our tests on 61 crystals, our DFT code and VASP agreed within 0.05 eV on a centre and 1 point on a share nine times in ten, but another choice of orbitals often changes a share by 10 to 60% of itself, and typically moves a centre by 0.1 eV, or by 0.3 for an early metal's d and 0.7 for a metal's p."}, "notes": ["Our DFT code projects the states on free atoms' orbitals, made orthogonal by Löwdin's method, and our own script averages over energy, so counts and shares are approximate.", "A shell's centre is the mean energy of the middle 80% of its filled states, over all its element's atoms, and its marks are the means around their 10% and 90% points. Its count includes its share of the bonds, so a formally empty shell has one too.", "Energies are from the Fermi level, and states are counted down to −12 eV, or −17 for Te 5s and Te 5p. A shell may have gaps between its marks, so its centre is a mean and needn't be a level. Weight in a distant band can pull a mark far out, and the centre too.", "Densities of states are of both spins, and are converged to about 5%, except beside narrow peaks and in dips. Those at the Fermi level are averaged over about 0.1 eV, so beside a steep edge they take in its tail.", "The rest of the states lies in shells that aren't named, such as most elements' outer s, or in no orbital, as between the atoms. Most metals' empty p shells aren't projected on, so their neighbours' counts and shares take in part of that weight.", "These states are calculated without spin–orbit coupling, which would split Te 5p."], "values": {"filled_shells": {"Pd 4d": {"electrons_per_atom": 9.4, "centre_eV": -2.78, "lower_mark_eV": -4.7, "upper_mark_eV": -1.1}, "Te 5s": {"electrons_per_atom": 1.7, "centre_eV": -12.86, "lower_mark_eV": -13.6, "upper_mark_eV": -5.2}, "Te 5p": {"electrons_per_atom": 3.9, "centre_eV": -5.32, "lower_mark_eV": -6.8, "upper_mark_eV": -1.1}}, "states_at_the_fermi_level_per_eV_per_atom": 0.39, "mean_states_per_eV_per_atom_in_ranges_from_the_fermi_level": {"−1.5 to 0 eV": 0.98, "−0.3 to 0 eV": 0.4, "0 to 0.3 eV": 0.34, "0 to 1.5 eV": 0.34}, "shares_at_the_fermi_level_percent": {"Pd 4d": 55, "Te 5p": 20, "Te 5s": 4, "the rest": 21}, "states_at_the_fermi_level_per_eV_per_atom_of_its_element": {"Pd 4d": 0.29, "Te 5s": 0.079, "Te 5p": 0.43}}, "structure": {"cell": {"a": 4.948, "b": 5.678, "c": 7.503, "alpha": 107.66, "beta": 107.34, "gamma": 96.73}, "sites": [["Mg", "1a", 0, 0, 0], ["Pd", "2i", 0.1915, 0.9486, 0.3731], ["Pd", "2i", 0.2066, 0.4351, 0.3325], ["Pd", "2i", 0.2673, 0.6315, 0.0324], ["Pd", "2i", 0.3722, 0.8738, 0.7667], ["Te", "2i", 0.2843, 0.3659, 0.6805]], "relaxed_in": "r²SCAN", "starting_structure": "a calculated one from the Alexandria database"}, "ground_state": {"method": "r²SCAN", "program": "our DFT code", "energy_above_hull_meV_per_atom": 50, "magnetic_order": "none"}, "notes_on_the_results": {"notes": ["Within 1.5 eV of the Fermi level the density of states, per eV and atom and averaged over about 0.1 eV, is highest (1.88) at −1.35 eV. Within 1.5 eV of the Fermi level it is lowest (0.29) at +1.15 eV.", "The remaining notes are on the crystal's structure and ground state.", "Another structure of this formula, one from Alexandria in space group C2/m, lies 24 meV per atom below the crystal."]}, "run_times": {"this_property": ["Our DFT code, r²SCAN single point with density of states (11 atoms, 336 k-points, 1,820-point k-mesh for the density of states): 2.9 min on 16 vCPUs (Intel Xeon)."]}}